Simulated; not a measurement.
{"material": "amorphous SiO₂/largely crystalline HfO₂ with an oxide layer of 50% Ba and 50% La, at 3.6×10¹⁴ cations/cm²", "family": "thinner and thicker dipole layers between amorphous silica and largely crystalline hafnia", "design": {"dopant": "La", "codopant": "Ba", "share": 50, "cations": 4}, "added_cations_1e14_per_cm2": {"Ba": 1.81, "La": 1.81}, "method": "Learned potentials made this structure. NEP89 quenched the two films, and PET-MAD relaxed them, and then, with every mass set to 25 u, melted the middle of the stack at 5000 K, held it at 3200 K for 4.5 ps, cooled it to 1400 K in 9 ps and then to 100 K, and relaxed it. r²SCAN at 500 eV (PAW, Γ point, dipole correction) then relaxed it for up to 12 steps, towards 0.12 eV/Å. Atoms tagged 0 stayed where the potentials put them, and those tagged 2 moved as one body. The undoped stacks' and crystalline oxides' values were calculated beforehand in the DFT code, with the same PAW files. A threshold shift is the vacuum step of a blank, which is the same stack with a layer of HfO₂, less this stack's. The blank's layer has as many cations as this one. What HSE06 adds to the blank is taken from a blank with eight. No cell was tested for whether bonds still join the silica to the hafnia.", "check_against_measurements": "At this dose the method failed its check. With La, Al and Y, mean shifts from the blank were 0.165 V off, where predicting no shift gives 0.166, though the three came out in the measured order. From the stack with no layer, which wasn't the check's zero, they were 0.05 V off. The measured values were interpolated or scaled from other doses, and the other elements and quantities are unchecked at this one. No measured shift was compared for Ba. Measured with La alone, in other stacks: −55 mV for each 10¹⁴/cm² (Suarez-Segovia et al., IEEE Electron Device Letters), and −0.35 V from a cap of unknown dose (Sato et al., VLSI Symposium 2008).", "limits": "There is no silicon channel, gate metal or fixed charge, and the layer was put at the interface by hand. The potentials have no explicit long-range electrostatics. PET-MAD's energies favour large dipoles more than r²SCAN's do, so it probably exaggerates differences between layers. The slab's free faces can set its gap. The melt's height is fixed by an assumed volume for each oxide, which the added thickness mostly repeats.", "note": "This is one small glass. Its step scatters from glass to glass by 0.6 to 1.2 V, depending on the layer, so only the mean of many is a prediction. A state's shares are as the DFT code divides it among the atoms, and another division would give other shares.", "zero_of_the_shifts": "The blank only adds HfO₂ to HfO₂, which should shift nothing, yet its vacuum step lies 0.21 ± 0.05 V from that of the stack with no layer, for an unknown cause. So the zero of these shifts is unsure by about that much, and those from the blank were mostly more negative than the measured ones.", "threshold_shift_of_all_cells_V": {"mean": -0.642, "standard_error": 0.069, "cells": 128, "mean_from_the_stack_with_no_layer": -0.429}, "r2SCAN": {"vacuum_step_hafnia_less_silica_eV": 1.434, "slab_gap_eV": 3.7, "highest_filled_state_shares": {"Si": 0.0, "O": 0.95, "Hf": 0.04, "Ba": 0.0, "La": 0.0}, "lowest_empty_state_shares": {"Si": 0.27, "O": 0.68, "Hf": 0.01, "Ba": 0.01, "La": 0.02}, "threshold_shift_V": -1.933, "largest_force_left_eV_per_angstrom": 0.11, "dopants": {"Ba": {"effective_coordination_number": 5.83, "oxygen_bond_angstrom": 2.714, "share_of_its_oxygens_on_Si": 0.77, "share_of_its_oxygens_on_Hf": 0.46}, "La": {"effective_coordination_number": 4.93, "oxygen_bond_angstrom": 2.402, "share_of_its_oxygens_on_Si": 0.75, "share_of_its_oxygens_on_Hf": 0.58}}, "Si_O_Si_bridges": 40, "oxygens_on_one_Si": 16, "O_O_bonds": 0}, "structure_from_the_learned_potentials": {"cell_angstrom": [10.5, 10.5, 29.0], "elements": "Si O O Si Si Si Si O O Si Si O Si O O O O O O Si O O Si O O O O Si O Si O Si O O O O O O Si O O O Si O Si O Si Si O Si O Si Si O O Si O O O O O O O Si O Si O O O O O O O O O O Hf O O O O O O Hf Hf O Hf Hf Hf Hf O Hf O O Hf Hf Hf O O O O O O Hf Hf O O O O O O O Hf O O Hf O O O O O Hf O Hf O O O O O O O Hf O Hf O Hf Hf O O O Hf O Hf Hf O O Ba O La O O Ba La", "tags": "111001111100101010001101100110101000101010111000011100101001101101110101111211211211111112111211211121221121112122111221211122121221121121112211111111111", "positions_angstrom": [[0.301, 1.533, 12.533], [5.02, 5.346, 10.303], [2.626, 6.919, 12.752], [3.596, 3.694, 6.595], [5.059, 10.08, 8.415], [7.065, 2.65, 15.45], [6.416, 5.326, 15.822], [6.111, 9.552, 15.087], [9.453, 2.295, 12.908], [2.035, 8.385, 12.531], [6.963, 6.134, 8.183], [6.933, 4.547, 8.473], [10.183, 9.39, 11.019], [4.485, 0.013, 5.205], [6.843, 6.662, 12.026], [4.47, 0.942, 7.719], [1.192, 1.981, 11.189], [0.477, 1.61, 7.862], [4.698, 9.013, 7.268], [1.615, 8.083, 7.054], [4.76, 7.773, 11.04], [10.097, 5.878, 9.367], [4.222, 6.594, 6.548], [0.652, 4.468, 11.386], [8.574, 3.964, 10.418], [10.227, 4.294, 7.204], [6.672, 10.283, 8.582], [4.603, 9.35, 11.327], [7.058, 4.201, 14.783], [5.058, 1.201, 6.202], [6.058, 2.628, 16.711], [3.952, 9.093, 5.804], [10.009, 10.274, 9.673], [4.401, 7.62, 5.268], [2.312, 8.982, 5.845], [0.42, 6.954, 6.982], [3.209, 9.507, 12.156], [8.428, 6.353, 7.48], [4.574, 3.906, 9.691], [5.656, 6.439, 7.291], [0.971, 8.451, 11.238], [4.059, 3.789, 8.143], [1.666, 3.415, 10.635], [3.323, 3.468, 10.705], [7.413, 3.351, 9.427], [4.502, 2.638, 5.751], [7.608, 0.792, 7.683], [0.862, 3.185, 7.679], [8.03, 2.126, 8.554], [8.316, 7.322, 12.322], [10.231, 0.018, 12.192], [9.766, 5.084, 10.742], [9.959, 5.845, 7.721], [2.048, 3.235, 6.579], [8.789, 8.558, 11.321], [10.395, 0.1, 8.116], [6.861, 7.022, 9.516], [1.39, 3.783, 9.106], [3.802, 5.15, 5.947], [4.331, 9.954, 9.827], [5.808, 10.115, 12.036], [8.996, 0.065, 7.254], [4.878, 4.897, 16.191], [5.853, 6.671, 10.742], [0.916, 9.347, 7.855], [4.635, 9.918, 15.662], [5.906, 2.947, 10.064], [8.396, 7.944, 13.798], [6.688, 1.162, 6.367], [1.293, 8.842, 13.899], [2.917, 7.122, 7.463], [9.307, 6.044, 11.987], [4.044, 10.463, 19.776], [3.869, 0.692, 14.994], [3.632, 8.636, 15.426], [6.788, 0.256, 23.795], [7.699, 8.531, 15.739], [1.371, 1.51, 13.712], [8.718, 6.032, 22.155], [1.101, 3.598, 16.045], [4.775, 10.219, 17.3], [9.982, 3.992, 21.414], [10.054, 5.763, 16.827], [9.473, 0.356, 17.21], [1.194, 4.937, 17.516], [7.632, 10.091, 17.522], [2.853, 0.412, 18.194], [6.735, 6.28, 18.857], [0.166, 2.362, 20.315], [5.316, 5.832, 22.664], [0.922, 6.592, 18.932], [5.621, 2.348, 20.826], [6.307, 6.125, 20.874], [3.628, 9.424, 22.623], [6.175, 10.19, 18.948], [10.37, 5.871, 20.773], [7.654, 7.61, 21.449], [3.996, 2.604, 19.566], [1.095, 3.809, 19.249], [5.11, 6.962, 17.987], [6.7, 4.834, 23.639], [7.304, 5.054, 17.13], [0.42, 7.533, 21.919], [5.548, 9.875, 22.604], [3.215, 7.161, 18.386], [9.197, 7.501, 20.018], [7.462, 2.699, 21.705], [6.718, 8.409, 19.75], [6.652, 1.739, 19.082], [1.172, 0.394, 16.504], [2.04, 2.495, 21.54], [8.647, 4.943, 19.244], [2.792, 0.567, 21.367], [6.114, 7.903, 22.775], [3.311, 3.609, 14.272], [9.799, 7.442, 17.995], [2.371, 8.96, 17.81], [6.433, 0.288, 20.988], [4.674, 4.119, 21.642], [10.038, 9.579, 18.786], [3.562, 6.564, 23.167], [2.878, 4.057, 20.584], [8.492, 2.474, 16.282], [1.547, 8.983, 15.859], [8.597, 9.29, 22.066], [9.941, 0.824, 21.51], [10.13, 8.544, 16.36], [8.953, 2.419, 23.744], [3.222, 4.998, 18.526], [1.889, 5.658, 21.132], [4.508, 1.31, 22.191], [2.384, 2.232, 15.282], [6.051, 4.193, 19.094], [8.23, 0.948, 22.625], [8.776, 10.319, 15.286], [10.225, 9.315, 20.853], [8.354, 4.075, 22.84], [3.456, 7.655, 20.243], [1.538, 0.89, 19.606], [9.438, 1.972, 18.674], [2.512, 7.691, 21.922], [1.507, 9.622, 21.671], [7.832, 3.33, 18.275], [4.593, 3.556, 17.791], [3.206, 2.179, 17.186], [7.86, 7.471, 17.477], [9.774, 4.473, 14.468], [6.405, 6.798, 15.21], [3.64, 6.191, 14.643], [6.678, 1.769, 14.185], [2.21, 6.547, 16.481], [4.486, 1.883, 12.705], [7.921, 0.159, 13.22]]}, "structure_after_r2SCAN": {"cell_angstrom": [10.5, 10.5, 29.0], "elements": "Si O O Si Si Si Si O O Si Si O Si O O O O O O Si O O Si O O O O Si O Si O Si O O O O O O Si O O O Si O Si O Si Si O Si O Si Si O O Si O O O O O O O Si O Si O O O O O O O O O O Hf O O O O O O Hf Hf O Hf Hf Hf Hf O Hf O O Hf Hf Hf O O O O O O Hf Hf O O O O O O O Hf O O Hf O O O O O Hf O Hf O O O O O O O Hf O Hf O Hf Hf O O O Hf O Hf Hf O O Ba O La O O Ba La", "tags": "111001111100101010001101100110101000101010111000011100101001101101110101111211211211111112111211211121221121112122111221211122121221121121112211111111111", "positions_angstrom": [[0.23, 1.487, 12.5], [5.001, 5.314, 10.293], [2.569, 6.845, 12.65], [3.596, 3.694, 6.595], [5.059, 10.08, 8.415], [6.856, 2.542, 15.423], [6.246, 5.221, 15.807], [5.951, 9.439, 15.074], [9.4, 2.269, 12.884], [1.963, 8.307, 12.479], [6.963, 6.134, 8.183], [6.933, 4.547, 8.473], [10.117, 9.353, 10.995], [4.485, 0.013, 5.205], [6.802, 6.611, 12.004], [4.47, 0.942, 7.719], [1.132, 1.96, 11.16], [0.477, 1.61, 7.862], [4.698, 9.013, 7.268], [1.615, 8.083, 7.054], [4.719, 7.742, 10.965], [10.09, 5.872, 9.364], [4.222, 6.594, 6.548], [0.641, 4.457, 11.379], [8.573, 3.954, 10.407], [10.227, 4.294, 7.204], [6.672, 10.283, 8.582], [4.54, 9.305, 11.297], [6.83, 4.087, 14.746], [5.058, 1.201, 6.202], [5.836, 2.491, 16.667], [3.952, 9.093, 5.804], [9.968, 10.247, 9.646], [4.401, 7.62, 5.268], [2.312, 8.982, 5.845], [0.42, 6.954, 6.982], [3.137, 9.441, 12.115], [8.428, 6.353, 7.48], [4.56, 3.871, 9.703], [5.656, 6.439, 7.291], [0.91, 8.418, 11.177], [4.059, 3.789, 8.143], [1.64, 3.393, 10.637], [3.302, 3.422, 10.699], [7.404, 3.349, 9.428], [4.502, 2.638, 5.751], [7.608, 0.792, 7.683], [0.862, 3.185, 7.679], [8.03, 2.126, 8.554], [8.266, 7.287, 12.309], [10.136, -0.013, 12.147], [9.76, 5.075, 10.743], [9.959, 5.845, 7.721], [2.048, 3.235, 6.579], [8.726, 8.512, 11.287], [10.395, 0.1, 8.116], [6.844, 7.017, 9.509], [1.39, 3.783, 9.106], [3.802, 5.15, 5.947], [4.293, 9.944, 9.8], [5.734, 10.074, 12.011], [8.996, 0.065, 7.254], [4.71, 4.81, 16.18], [5.824, 6.645, 10.724], [0.916, 9.347, 7.855], [4.47, 9.779, 15.651], [5.902, 2.923, 10.044], [8.3, 7.903, 13.779], [6.688, 1.162, 6.367], [1.184, 8.718, 13.839], [2.917, 7.122, 7.463], [9.278, 6.027, 11.979], [3.876, 10.307, 19.757], [3.682, 0.553, 15.008], [3.469, 8.497, 15.405], [6.598, 0.075, 23.78], [7.534, 8.425, 15.763], [1.322, 1.37, 13.647], [8.528, 5.852, 22.14], [0.842, 3.431, 16.042], [4.613, 10.068, 17.287], [9.792, 3.811, 21.398], [9.884, 5.64, 16.808], [9.317, 0.202, 17.239], [0.995, 4.777, 17.514], [7.469, 9.924, 17.506], [2.691, 0.271, 18.183], [6.559, 6.14, 18.834], [-0.018, 2.185, 20.316], [5.126, 5.652, 22.649], [0.753, 6.433, 18.909], [5.43, 2.177, 20.823], [6.122, 5.952, 20.846], [3.439, 9.243, 22.608], [5.999, 10.034, 18.945], [10.175, 5.685, 20.763], [7.465, 7.43, 21.433], [3.823, 2.456, 19.54], [0.898, 3.638, 19.239], [4.921, 6.817, 17.985], [6.51, 4.653, 23.623], [7.142, 4.919, 17.098], [0.23, 7.353, 21.904], [5.358, 9.694, 22.589], [3.019, 7.01, 18.36], [9.007, 7.317, 19.996], [7.272, 2.518, 21.69], [6.551, 8.248, 19.726], [6.471, 1.578, 19.063], [1.0, 0.272, 16.467], [1.85, 2.315, 21.524], [8.471, 4.751, 19.23], [2.602, 0.387, 21.352], [5.924, 7.722, 22.76], [3.105, 3.499, 14.318], [9.643, 7.32, 17.989], [2.198, 8.82, 17.76], [6.244, 0.107, 20.972], [4.484, 3.939, 21.626], [9.875, 9.412, 18.787], [3.372, 6.383, 23.151], [2.69, 3.88, 20.576], [8.283, 2.398, 16.244], [1.374, 8.866, 15.823], [8.407, 9.109, 22.051], [9.751, 0.643, 21.495], [9.968, 8.433, 16.347], [8.763, 2.239, 23.729], [3.015, 4.851, 18.502], [1.699, 5.478, 21.117], [4.319, 1.129, 22.176], [2.166, 2.114, 15.312], [5.868, 4.045, 19.042], [8.04, 0.768, 22.61], [8.621, 10.223, 15.291], [10.038, 9.127, 20.865], [8.164, 3.894, 22.824], [3.251, 7.493, 20.214], [1.373, 0.732, 19.585], [9.253, 1.792, 18.647], [2.322, 7.51, 21.907], [1.317, 9.442, 21.656], [7.645, 3.174, 18.247], [4.403, 3.438, 17.771], [3.017, 2.05, 17.182], [7.711, 7.328, 17.464], [9.516, 4.416, 14.519], [6.294, 6.69, 15.19], [3.439, 6.053, 14.625], [6.502, 1.666, 14.142], [2.021, 6.385, 16.448], [4.267, 1.728, 12.767], [7.828, 0.091, 13.242]]}, "run_times": ["melt and quench of 2 cells with the learned potential PET-MAD, 64 runs (153 atoms): 1,863 to 4,908 s each on 4 vCPUs (AMD EPYC, Intel Xeon).", "r²SCAN relaxation, 128 runs (153 atoms): 119 to 816 s each on 16 vCPUs (AMD EPYC, Intel Xeon).", "HSE06 single point, 4 runs (153 atoms): 329 to 444 s each on 16 vCPUs (AMD EPYC)."]}